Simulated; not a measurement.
{"formula": "Cd2FeNpO6", "space_group": "P-1", "property": "effective masses", "method": {"name": "r²SCAN+U without spin–orbit coupling or phonons, as the bare bands' conductivity masses, averaged over each edge's carriers at 300 K", "program": "The DFT code and BoltzTraP2 26.3.1"}, "notes": ["A carrier's mass is the harmonic mean over directions.", "The distance to the next band is the least at one k-point, among the states within 0.1 eV of the edge.", "A density-of-states mass is that of one band with both spins which would hold as many carriers.", "The moments are held in their order, which a real crystal may have lost at 300 K. Another order, even of nearly the same energy, can halve or double a heavy mass.", "These masses can depend strongly on the U, and with the same U two codes differed by a quarter in one of our tests. Real carriers in such a crystal may hop as small polarons, which are left out.", "In reality an actinide's 5f bands are much changed by spin–orbit coupling and by correlation, which are left out, so the figures for any edge that is made of them are only a rough guide.", "Coordinates of k are in the reciprocal axes of the conventional cell.", "The remaining notes are on the crystal's structure and ground state.", "A partly filled 5f shell has several states in r²SCAN, and a calculation can end in one that is up to 0.1 eV per atom above the lowest, with another gap and another ranking of the magnetic orders.", "The ground state's moments on neptunium are the spins alone, without the orbital moments that spin–orbit coupling brings. The real moments on neptunium, and their order, may be quite different, or they may vanish.", "r²SCAN puts the filled 5f levels of neptunium too high and the empty ones too low, so the real gap may be much wider than r²SCAN's, as it was by 1.5 to 2 eV in our tests of three dioxides.", "r²SCAN+U can choose the wrong magnetic order, or give one to a crystal that really has none."], "caution": "Some of these results are doubtful; see the notes after them.", "values": {"electron_mass_mₑ": 4.1, "electron_masses_by_direction_mₑ": {"at 18° from a": 3.7, "at 19° from [110]": 4.2, "at 15° from the normal to the ab plane": 4.4}, "electron_density_of_states_mass_mₑ": 2.4, "effective_density_of_conduction_states_at_300_K_per_cm3": 9.3e+19, "conduction_bottom_at": "zone-boundary point k = (0, 0, 0.5)", "distance_to_the_next_conduction_band_of_its_spin_eV": 0.18, "distance_to_the_conduction_bottom_of_the_other_spin_eV": 0.23, "hole_mass_mₑ": 4.6, "hole_masses_by_direction_mₑ": {"at 15° from [110]": 2.5, "at 16° from [101]": 5.4, "along [011]": 13}, "hole_density_of_states_mass_mₑ": 2.9, "effective_density_of_valence_states_at_300_K_per_cm3": 1.2e+20, "valence_top_at": "zone-boundary point k = (0.5, 0, 0)", "distance_to_the_next_valence_band_of_its_spin_eV": 1.92, "distance_to_the_valence_top_of_the_other_spin_eV": 1.04}, "structure": {"cell": {"a": 5.524, "b": 5.573, "c": 5.763, "alpha": 90.89, "beta": 118.45, "gamma": 119.06}, "sites": [["Cd", "2i", 0.4598, 0.7338, 0.1826], ["Fe", "1a", 0, 0, 0], ["Np", "1g", 0, 0.5, 0.5], ["O", "2i", 0.1023, 0.7349, 0.2498], ["O", "2i", 0.1211, 0.8606, 0.7674], ["O", "2i", 0.4882, 0.6301, 0.7571]], "relaxed_in": "r²SCAN+U (U = 2.5 eV on Fe)", "starting_structure": "a calculated one from the Alexandria database"}, "ground_state": {"method": "r²SCAN+U", "program": "dft", "energy_above_hull_meV_per_atom": 68, "magnetic_order": "ferromagnetic"}, "notes_on_the_results": {"notes": ["The gap of these bands, 0.75 eV, is well under HSE06's, 1.29, so their edges may be other states than the real ones, or have other shapes."], "on_the_method": {"known_error": "We have no test on magnets or on bands as narrow as its electrons' and holes', whose masses depend strongly on the functional and the U, and whose real carriers often hop as small polarons."}}, "run_times": {"this_property": ["r²SCAN+U single point with band energies, 4 runs (10 atoms, 7×7×7 k-mesh, spin-polarised): from 51 s (bands at 226 k-points) to 1.8 min (bands at 320 k-points) on 16 vCPUs (Intel Xeon), summing to 5.2 min.", "BoltzTraP2, band interpolation and Boltzmann transport (10 atoms, 8 bands, 484 irreducible k-points): 9 s on 4 vCPUs (Intel Xeon).", "Together these used 84 vCPU-minutes."]}}